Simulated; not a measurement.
{"material": "amorphous SiO₂/largely crystalline HfO₂ with an oxide layer of Ce, at 3.6×10¹⁴ cations/cm²", "family": "thinner and thicker dipole layers between amorphous silica and largely crystalline hafnia", "design": {"dopant": "Ce", "codopant": null, "share": 50, "cations": 4}, "added_cations_1e14_per_cm2": {"Ce": 3.63}, "method": "Learned potentials made this structure. NEP89 quenched the two films, and PET-MAD relaxed them, and then, with every mass set to 25 u, melted the middle of the stack at 5000 K, held it at 3200 K for 4.5 ps, cooled it to 1400 K in 9 ps and then to 100 K, and relaxed it. r²SCAN at 500 eV (PAW, Γ point, dipole correction) then relaxed it for up to 12 steps, towards 0.12 eV/Å. Atoms tagged 0 stayed where the potentials put them, and those tagged 2 moved as one body. The undoped stacks' and crystalline oxides' values were calculated beforehand in the DFT code, with the same PAW files. A threshold shift is the vacuum step of a blank, which is the same stack with a layer of HfO₂, less this stack's. The blank's layer has as many cations as this one. What HSE06 adds to the blank is taken from a blank with eight. No cell was tested for whether bonds still join the silica to the hafnia.", "check_against_measurements": "At this dose the method failed its check. With La, Al and Y, mean shifts from the blank were 0.165 V off, where predicting no shift gives 0.166, though the three came out in the measured order. From the stack with no layer, which wasn't the check's zero, they were 0.05 V off. The measured values were interpolated or scaled from other doses, and the other elements and quantities are unchecked at this one. No measured shift was compared for Ce.", "limits": "There is no silicon channel, gate metal or fixed charge, and the layer was put at the interface by hand. The potentials have no explicit long-range electrostatics. PET-MAD's energies favour large dipoles more than r²SCAN's do, so it probably exaggerates differences between layers. The slab's free faces can set its gap. The melt's height is fixed by an assumed volume for each oxide, which the added thickness mostly repeats.", "note": "This is one small glass. Its step scatters from glass to glass by 0.6 to 1.2 V, depending on the layer, so only the mean of many is a prediction. A state's shares are as the DFT code divides it among the atoms, and another division would give other shares.", "zero_of_the_shifts": "The blank only adds HfO₂ to HfO₂, which should shift nothing, yet its vacuum step lies 0.21 ± 0.05 V from that of the stack with no layer, for an unknown cause. So the zero of these shifts is unsure by about that much, and those from the blank were mostly more negative than the measured ones.", "threshold_shift_of_all_cells_V": {"mean": -0.343, "standard_error": 0.061, "cells": 125, "mean_from_the_stack_with_no_layer": -0.133}, "r2SCAN": {"vacuum_step_hafnia_less_silica_eV": -1.589, "slab_gap_eV": 1.719, "highest_filled_state_shares": {"O": 0.93, "Si": 0.0, "Hf": 0.03, "Ce": 0.03}, "lowest_empty_state_shares": {"O": 0.04, "Si": 0.0, "Hf": 0.0, "Ce": 0.95}, "threshold_shift_V": -0.198, "largest_force_left_eV_per_angstrom": 0.096, "dopants": {"Ce": {"effective_coordination_number": 4.18, "oxygen_bond_angstrom": 2.172, "share_of_its_oxygens_on_Si": 0.4, "share_of_its_oxygens_on_Hf": 0.53}}, "Si_O_Si_bridges": 43, "oxygens_on_one_Si": 10, "O_O_bonds": 0}, "structure_from_the_learned_potentials": {"cell_angstrom": [10.5, 10.5, 28.0], "elements": "O O O O O Si Si O Si Si Si Si O O O O O O Si O O O Si O Si Si O Si Si O O O O O O Si O O O O Si O O O O Si Si Si O O O Si Si Si O O O O O O O Si O O O Si O O Si Si O O Hf O O O Hf Hf O O O O Hf O O Hf O O Hf O Hf O O O Hf O O O O O Hf Hf O O O O O O O Hf O O O O O O O Hf Hf Hf Hf O O O O O Hf O O Hf Hf O O Hf Hf O O Hf Hf O Hf Hf O O O Ce O O O O Ce O Ce O Ce O", "tags": "000111011101001011000011101100111010001100010100101011000010011110001111122112112121112111222211122221122222211211121122211122222212112112111221111111111111", "positions_angstrom": [[0.65, 7.372, 8.671], [7.923, 1.244, 8.9], [8.606, 9.774, 5.887], [2.545, 4.689, 13.302], [1.908, 8.331, 13.072], [7.829, 6.88, 10.034], [7.054, 9.508, 6.33], [6.588, 7.519, 10.808], [8.041, 2.852, 9.292], [7.149, 4.889, 13.552], [3.577, 5.791, 7.262], [1.704, 9.097, 14.514], [9.646, 9.429, 8.195], [1.666, 3.479, 5.335], [9.048, 7.927, 10.205], [0.365, 2.667, 7.433], [8.341, 4.024, 12.858], [4.414, 7.749, 12.647], [6.63, 6.561, 7.065], [2.725, 1.775, 6.956], [2.504, 6.864, 6.663], [7.392, 6.573, 8.51], [1.489, 1.802, 14.446], [2.949, 0.848, 10.962], [5.541, 3.764, 11.169], [6.426, 0.661, 8.637], [5.515, 0.493, 9.988], [9.177, 4.343, 11.49], [10.016, 9.482, 6.626], [9.395, 3.806, 5.562], [9.228, 3.137, 10.374], [8.398, 5.539, 10.738], [8.376, 9.224, 16.919], [0.58, 0.2, 6.443], [3.023, 8.916, 15.486], [1.262, 1.297, 7.446], [8.175, 3.65, 7.875], [7.003, 2.709, 5.636], [6.711, 3.317, 10.137], [4.662, 4.857, 10.396], [0.353, 3.848, 6.286], [1.536, 0.612, 8.875], [5.041, 6.431, 7.354], [1.771, 0.206, 14.172], [3.737, 4.37, 6.516], [2.99, 7.896, 11.89], [5.783, 1.675, 5.945], [3.136, 2.977, 5.951], [5.837, 4.486, 12.619], [4.432, 2.27, 5.218], [6.639, 1.464, 15.215], [7.929, 3.869, 6.289], [3.088, 5.217, 10.271], [2.031, 10.238, 10.204], [6.676, 9.743, 7.902], [6.801, 7.912, 6.16], [5.627, 1.62, 7.58], [6.175, 0.134, 5.503], [0.346, 8.755, 15.387], [0.434, 5.36, 6.903], [0.163, 8.031, 6.21], [10.273, 8.558, 9.405], [0.591, 9.481, 10.463], [4.778, 2.433, 11.639], [2.629, 6.489, 11.155], [0.928, 6.899, 7.116], [2.892, 5.455, 8.693], [7.207, 5.324, 6.178], [4.561, 0.862, 11.295], [1.561, 3.919, 12.278], [2.255, 3.925, 10.8], [3.006, 8.95, 10.602], [10.354, 2.608, 17.319], [1.546, 0.135, 20.769], [10.29, 8.24, 22.779], [6.873, 6.513, 19.161], [6.847, 7.834, 17.568], [3.293, 1.552, 21.253], [10.266, 6.576, 19.065], [5.293, 6.505, 17.203], [6.794, 0.182, 22.724], [8.358, 9.8, 13.202], [10.291, 6.8, 21.256], [0.15, 4.679, 12.018], [3.409, 6.156, 15.583], [8.619, 5.169, 18.586], [5.042, 7.915, 20.965], [6.366, 9.296, 14.792], [1.556, 10.46, 18.745], [1.555, 1.256, 17.274], [5.042, 9.388, 22.354], [8.553, 5.386, 20.77], [3.292, 0.182, 22.725], [8.539, 7.912, 20.968], [3.186, 2.557, 17.426], [3.331, 1.279, 19.163], [1.312, 2.465, 12.958], [6.788, 8.241, 22.782], [5.042, 2.666, 20.962], [6.794, 5.431, 22.725], [5.042, 4.138, 22.353], [1.549, 5.277, 18.602], [3.098, 9.246, 18.466], [10.295, 5.431, 22.729], [3.292, 5.433, 22.727], [3.293, 8.242, 22.78], [8.553, 0.135, 20.77], [1.545, 5.385, 20.77], [10.294, 0.18, 22.727], [10.214, 7.841, 17.187], [6.834, 4.03, 18.474], [8.543, 2.663, 20.967], [3.366, 6.531, 19.004], [8.548, 6.658, 17.123], [5.004, 0.015, 12.615], [1.542, 7.913, 20.969], [1.555, 3.869, 17.063], [3.514, 7.628, 17.1], [3.291, 6.802, 21.254], [6.79, 6.802, 21.256], [1.543, 9.388, 22.355], [5.181, 9.012, 17.093], [1.5, 6.891, 17.229], [10.398, 9.321, 18.495], [5.047, 0.139, 20.769], [10.294, 2.991, 22.777], [8.543, 9.386, 22.354], [6.791, 2.992, 22.778], [1.545, 2.663, 20.965], [1.545, 4.137, 22.354], [8.433, 0.083, 18.621], [3.295, 2.991, 22.779], [6.833, 9.226, 18.998], [5.066, 5.082, 18.635], [6.792, 1.553, 21.254], [10.325, 4.048, 18.865], [10.2, 1.325, 19.091], [8.546, 4.137, 22.354], [5.037, 10.412, 18.648], [4.652, 1.076, 17.02], [6.975, 3.026, 16.598], [10.294, 1.55, 21.253], [5.044, 5.388, 20.768], [8.785, 3.927, 16.85], [6.704, 4.292, 15.007], [4.095, 4.596, 14.693], [4.869, 3.721, 16.843], [0.082, 1.972, 15.259], [7.244, 6.489, 13.589], [8.528, 1.419, 17.054], [6.47, 8.387, 12.73], [3.308, 4.014, 18.878], [8.459, 0.085, 14.966], [6.72, 1.212, 19.056], [4.792, 0.13, 15.026], [2.917, 2.369, 15.156]]}, "structure_after_r2SCAN": {"cell_angstrom": [10.5, 10.5, 28.0], "elements": "O O O O O Si Si O Si Si Si Si O O O O O O Si O O O Si O Si Si O Si Si O O O O O O Si O O O O Si O O O O Si Si Si O O O Si Si Si O O O O O O O Si O O O Si O O Si Si O O Hf O O O Hf Hf O O O O Hf O O Hf O O Hf O Hf O O O Hf O O O O O Hf Hf O O O O O O O Hf O O O O O O O Hf Hf Hf Hf O O O O O Hf O O Hf Hf O O Hf Hf O O Hf Hf O Hf Hf O O O Ce O O O O Ce O Ce O Ce O", "tags": "000111011101001011000011101100111010001100010100101011000010011110001111122112112121112111222211122221122222211211121122211122222212112112111221111111111111", "positions_angstrom": [[0.65, 7.372, 8.671], [7.923, 1.244, 8.9], [8.606, 9.774, 5.887], [2.612, 4.526, 13.093], [1.805, 8.248, 12.852], [7.849, 6.829, 10.013], [7.054, 9.508, 6.33], [6.552, 7.366, 10.769], [8.075, 2.836, 9.272], [7.204, 4.815, 13.484], [3.577, 5.791, 7.262], [1.586, 9.059, 14.245], [9.646, 9.429, 8.195], [1.666, 3.479, 5.335], [9.027, 7.915, 10.204], [0.365, 2.667, 7.433], [8.403, 3.961, 12.795], [4.37, 7.831, 12.575], [6.63, 6.561, 7.065], [2.725, 1.775, 6.956], [2.504, 6.864, 6.663], [7.392, 6.573, 8.51], [1.427, 1.727, 14.168], [2.944, 0.773, 10.969], [5.566, 3.732, 11.104], [6.426, 0.661, 8.637], [5.503, 0.472, 9.962], [9.226, 4.31, 11.428], [10.016, 9.482, 6.626], [9.395, 3.806, 5.562], [9.283, 3.097, 10.328], [8.437, 5.491, 10.682], [8.347, 9.141, 16.586], [0.58, 0.2, 6.443], [2.885, 8.905, 15.234], [1.262, 1.297, 7.446], [8.175, 3.65, 7.875], [7.003, 2.709, 5.636], [6.75, 3.281, 10.119], [4.679, 4.8, 10.328], [0.353, 3.848, 6.286], [1.536, 0.612, 8.875], [5.041, 6.431, 7.354], [1.646, 0.14, 13.852], [3.737, 4.37, 6.516], [2.978, 7.862, 11.759], [5.783, 1.675, 5.945], [3.136, 2.977, 5.951], [5.892, 4.489, 12.517], [4.432, 2.27, 5.218], [6.572, 1.336, 14.945], [7.929, 3.869, 6.289], [3.112, 5.156, 10.226], [2.01, 10.205, 10.168], [6.676, 9.743, 7.902], [6.801, 7.912, 6.16], [5.627, 1.62, 7.58], [6.175, 0.134, 5.503], [0.212, 8.727, 15.074], [0.434, 5.36, 6.903], [0.163, 8.031, 6.21], [10.26, 8.55, 9.404], [0.562, 9.487, 10.463], [4.769, 2.427, 11.6], [2.667, 6.409, 11.123], [0.928, 6.899, 7.116], [2.892, 5.455, 8.693], [7.207, 5.324, 6.178], [4.552, 0.86, 11.24], [1.555, 3.843, 12.09], [2.241, 3.846, 10.623], [2.972, 8.879, 10.444], [10.287, 2.546, 16.995], [1.463, 0.098, 20.382], [10.207, 8.203, 22.392], [6.775, 6.49, 18.758], [6.762, 7.776, 17.138], [3.21, 1.514, 20.866], [10.156, 6.532, 18.69], [5.219, 6.42, 16.775], [6.712, 0.145, 22.337], [8.303, 9.774, 12.897], [10.208, 6.763, 20.869], [0.195, 4.706, 11.919], [3.259, 6.113, 15.26], [8.524, 5.114, 18.228], [4.959, 7.878, 20.579], [6.443, 9.16, 14.634], [1.485, 10.378, 18.378], [1.48, 1.165, 16.908], [4.96, 9.351, 21.967], [8.471, 5.349, 20.383], [3.21, 0.145, 22.339], [8.456, 7.875, 20.581], [3.091, 2.487, 17.1], [3.24, 1.227, 18.794], [1.229, 2.385, 12.688], [6.706, 8.204, 22.395], [4.959, 2.629, 20.575], [6.711, 5.394, 22.338], [4.96, 4.1, 21.966], [1.461, 5.214, 18.234], [3.037, 9.187, 18.144], [10.212, 5.394, 22.342], [3.21, 5.396, 22.34], [3.21, 8.205, 22.393], [8.471, 0.098, 20.383], [1.462, 5.348, 20.383], [10.212, 0.143, 22.34], [10.105, 7.767, 16.854], [6.74, 3.982, 18.197], [8.46, 2.626, 20.58], [3.304, 6.486, 18.625], [8.457, 6.567, 16.735], [5.016, 0.005, 12.537], [1.459, 7.876, 20.582], [1.476, 3.796, 16.713], [3.417, 7.551, 16.761], [3.208, 6.765, 20.868], [6.707, 6.765, 20.869], [1.46, 9.35, 21.968], [5.065, 8.95, 16.73], [1.405, 6.846, 16.895], [10.324, 9.254, 18.159], [4.964, 0.102, 20.382], [10.212, 2.954, 22.39], [8.46, 9.349, 21.968], [6.708, 2.955, 22.392], [1.462, 2.626, 20.578], [1.462, 4.1, 21.967], [8.378, -0.016, 18.26], [3.212, 2.954, 22.392], [6.746, 9.175, 18.589], [4.981, 5.036, 18.266], [6.709, 1.516, 20.867], [10.257, 4.013, 18.516], [10.129, 1.273, 18.723], [8.463, 4.1, 21.967], [4.952, 10.336, 18.295], [4.6, 1.028, 16.698], [6.886, 2.826, 16.424], [10.211, 1.513, 20.866], [4.961, 5.35, 20.381], [8.673, 3.79, 16.581], [6.669, 4.153, 14.869], [4.13, 4.56, 14.486], [4.785, 3.63, 16.556], [0.007, 1.92, 14.951], [7.325, 6.405, 13.561], [8.504, 1.295, 16.69], [6.505, 8.282, 12.626], [3.209, 3.975, 18.528], [8.462, 0.037, 14.665], [6.656, 1.19, 18.613], [4.753, -0.01, 14.786], [2.857, 2.265, 14.856]]}, "run_times": ["melt and quench of 2 cells with the learned potential PET-MAD, 64 runs (156 atoms): 2,606 to 5,207 s each on 4 vCPUs (AMD EPYC, Intel Xeon).", "r²SCAN relaxation, 128 runs (156 atoms): 310 to 4,120 s each on 16 vCPUs (AMD EPYC, Intel Xeon).", "HSE06 single point, 4 runs (156 atoms): 414 to 1,351 s each on 16 vCPUs (AMD EPYC)."]}